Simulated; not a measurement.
{"formula": "CaAg2Zn9", "space_group": "R-3m", "property": "electric field gradients and quadrupole couplings", "method": {"name": "r²SCAN", "program": "dft", "known_error": "In our tests on 74 crystals, 83 quadrupole couplings of various elements lay typically 10% from the measured ones, and within 25% four times in five, though small ones can be far off."}, "notes": ["The gradients are for atoms at rest. Vzz is the tensor's principal value of largest size. A coupling is the size of eQVzz/h, for the isotope's tabulated quadrupole moment Q (Stone, IAEA, INDC(NDS)-0833, 2021). A site's number counts its element's sites in the structure's order."], "caution": "Some of these results are doubtful; see the notes after them.", "values": {"sites": {"Ca": {"Vzz_1e21_V_per_m2": 1.34, "asymmetry": 0.0, "isotope": "43Ca", "quadrupole_coupling_size_MHz": 1.32, "highest_NQR_line_MHz": 0.283}, "Ag": {"Vzz_1e21_V_per_m2": 0.27, "asymmetry": 0.0}, "Zn1": {"Vzz_1e21_V_per_m2": -5.63, "asymmetry": 0.0, "Vzz_axis": "along c", "isotope": "67Zn", "quadrupole_coupling_size_MHz": 16.6, "highest_NQR_line_MHz": 4.98}, "Zn2": {"Vzz_1e21_V_per_m2": -1.95, "asymmetry": 0.0, "Vzz_axis": "along c", "isotope": "67Zn", "quadrupole_coupling_size_MHz": 5.77, "highest_NQR_line_MHz": 1.73}, "Zn3": {"Vzz_1e21_V_per_m2": -2.08, "asymmetry": 0.42, "Vzz_axis": "at 32° to its shortest bond (to Zn)", "isotope": "67Zn", "quadrupole_coupling_size_MHz": 6.12, "highest_NQR_line_MHz": 1.78}}}, "structure": {"cell": {"a": 5.15, "c": 24.822}, "sites": [["Ca", "3a", 0, 0, 0], ["Ag", "6c", 0, 0, 0.1404], ["Zn", "3b", 0, 0, 0.5], ["Zn", "6c", 0, 0, 0.3334], ["Zn", "18h", 0.1641, 0.8359, 0.2468]], "relaxed_in": "r²SCAN", "starting_structure": "a calculated one from the Alexandria database"}, "ground_state": {"method": "r²SCAN", "program": "dft", "energy_above_hull_meV_per_atom": 33, "magnetic_order": "none"}, "notes_on_the_results": {"notes": ["At Ca and Ag, a coarser mesh of k-points may change the gradient by up to a quarter, or by 0.04 × 10²¹ V/m² where it is small."]}, "run_times": {"this_property": ["r²SCAN single point with electric field gradients (12 atoms, 1,323 k-points): 16 s on 16 vCPUs (AMD EPYC).", "r²SCAN single point with electric field gradients (12 atoms, 500 k-points): 18 s on 4 vCPUs (AMD EPYC).", "Together these used 5.5 vCPU-minutes."]}}